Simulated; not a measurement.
{"formula": "LaCu3Ru4O12", "space_group": "Im-3", "property": "orbital make-up of the electronic states", "method": {"name": "r²SCAN, with Löwdin's projections of the states", "program": "our DFT code", "known_error": "In our tests on 61 crystals, our DFT code and VASP agreed within 0.05 eV on a centre and 1 point on a share nine times in ten, but another choice of orbitals often changes a share by 10 to 60% of itself, and typically moves a centre by 0.1 eV, or by 0.3 for an early metal's d and 0.7 for a metal's p."}, "notes": ["Our DFT code projects the states on free atoms' orbitals, made orthogonal by Löwdin's method, and our own script averages over energy, so counts and shares are approximate.", "A shell's centre is the mean energy of the middle 80% of its filled states, over all its element's atoms, and its marks are the means around their 10% and 90% points. Its count includes its share of the bonds, so a formally empty shell has one too.", "What a shell has below the lowest energy that is counted, as in the 2s bands of N, O and F, is left out, so its count can be short.", "Energies are from the Fermi level, and states are counted down to −12 eV. A shell may have gaps between its marks, so its centre is a mean and needn't be a level. Weight in a distant band can pull a mark far out, and the centre too.", "Densities of states are of both spins, and are converged to about 5%, except beside narrow peaks and in dips. Those at the Fermi level are averaged over about 0.1 eV, so beside a steep edge they take in its tail.", "The rest of the states lies in shells that aren't named, such as most elements' outer s, or in no orbital, as between the atoms. Most metals' empty p shells aren't projected on, so their neighbours' counts and shares take in part of that weight.", "The d shell of La is wide enough to take in part of the neighbours' states, so its weight in the filled states and at the Fermi level can be too high.", "The f shell of La is empty in the free atom, so its count is mixed in from other states, and its weight in the filled states and at the Fermi level depends much on the projection.", "The remaining notes are on the crystal's structure and ground state.", "r²SCAN binds monovalent Cu in oxides too weakly against divalent Cu and the metal, by about 0.1 eV for each Cu atom in our test against measurement. So it makes Cu₂O unstable against CuO and Cu, though the real one is stable.", "Without a U, r²SCAN can turn an insulating oxide or halide with moments into a metal.", "r²SCAN can give a metal moments that are too large, or that the real one lacks, and can choose the wrong order."], "caution": "The crystal's structure or ground state is in some doubt; see the notes after the results.", "values": {"filled_shells": {"La 5d": {"electrons_per_atom": 1.1, "centre_eV": -5.22, "lower_mark_eV": -7.6, "upper_mark_eV": -2.0}, "La 4f": {"electrons_per_atom": 0.2, "centre_eV": -3.63, "lower_mark_eV": -6.8, "upper_mark_eV": -0.8}, "Cu 3d": {"electrons_per_atom": 9.2, "centre_eV": -3.25, "lower_mark_eV": -6.1, "upper_mark_eV": -2.1}, "Ru 4d": {"electrons_per_atom": 6.1, "centre_eV": -3.56, "lower_mark_eV": -7.6, "upper_mark_eV": -0.5}, "O 2p": {"electrons_per_atom": 4.9, "centre_eV": -5.19, "lower_mark_eV": -7.5, "upper_mark_eV": -2.0}}, "states_at_the_fermi_level_per_eV_per_atom": 0.36, "mean_states_per_eV_per_atom_in_ranges_from_the_fermi_level": {"−1.5 to 0 eV": 0.42, "−0.3 to 0 eV": 0.31, "0 to 0.3 eV": 0.61, "0 to 1.5 eV": 0.34}, "shares_at_the_fermi_level_percent": {"Ru 4d": 64, "O 2p": 27, "Cu 3d": 4, "La 5d": 1, "the rest": 4}, "states_at_the_fermi_level_per_eV_per_atom_of_its_element": {"La 5d": 0.068, "La 4f": 0.028, "Cu 3d": 0.09, "Ru 4d": 1.18, "O 2p": 0.16}}, "structure": {"cell": {"a": 7.471}, "sites": [["La", "2a", 0, 0, 0], ["Cu", "6b", 0, 0.5, 0.5], ["Ru", "8c", 0.25, 0.25, 0.25], ["O", "24g", 0, 0.1727, 0.3084]], "relaxed_in": "r²SCAN", "starting_structure": "a calculated one from the Materials Project"}, "ground_state": {"method": "r²SCAN", "program": "our DFT code", "energy_above_hull_meV_per_atom": 9, "magnetic_order": "ferrimagnetic"}, "notes_on_the_results": {"notes": ["Within 1.5 eV of the Fermi level the density of states, per eV and atom and averaged over about 0.1 eV, is highest (0.77) at +0.55 eV. It stays above half of that from +0.03 to +0.72 eV. Unaveraged, it is under 0.002, as in a gap or a very light band, from about +1.07 to +1.27 eV.", "The remaining notes are on the crystal's structure and ground state.", "The ground state leaves out spin–orbit coupling, which is strong on Ru, and can change or remove the moments, and with them the order and any gap."]}, "run_times": {"this_property": ["Our DFT code, r²SCAN single point with density of states (20 atoms, 7×7×7 k-mesh, 13×13×13 k-mesh for the density of states, spin-polarised): 46 s on 16 vCPUs (AMD EPYC)."]}}